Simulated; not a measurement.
{"property": "energy of a planar fault", "host": "GaP", "host_structure": "zinc-blende", "fault": "intrinsic stacking fault on (1 1 1)", "condition": "−3% of normal strain", "series": ["The intrinsic stacking fault on (1 1 1) in zinc-blende GaP, by normal strain"], "definition": "The energy is the excess over the perfect crystal, for each unit of the fault's area. The strain lies along the normal, with the plane's lattice held. Every functional's energy is at r²SCAN's constant normal stress, and counts the work done against that, which is most of the strain's effect, so their agreement on it says little.", "method": "r²SCAN, with plane waves and PAW, in a periodic cell of 34 atoms with no vacuum, and one fault in its 52 Å. The stacking defines the structure, so none was searched for. The atoms and the cell relaxed along the normal, keeping the threefold symmetry. The plane waves faded out smoothly about a cutoff of 360 eV, with Gaussian smearing of 0.01 eV, and energies are taken to zero width. It was relaxed on 7×7×1 k-points, and its energy is on 12×12×1. The DFT code's search for lower electronic states ran on each final structure, and included magnetic ones. HSE06, PBEsol and LDA repeated it as single points on r²SCAN's structures, at 300, 300 and 300 eV. The structures were scaled by 0.998 for PBEsol and 0.989 for LDA, which brings the pure host to that functional's own volume. HSE06 took the coarser mesh, and its energies add r²SCAN's change from that to the finer one. TASK gave band edges alone. There is no spin–orbit coupling, and no vibration or temperature. Neighbours are listed out to 2.88 Å, or to 1.22 times the nearest one's distance if that is more.", "known_errors": "Against measured intrinsic, I2 and single Shockley faults in 20 semiconductors, the median error was 10% (6 mJ/m²) in r²SCAN, 11% in HSE06, 18% in PBEsol and 29% in LDA. r²SCAN missed by a factor of 1.7 to 4.6 in ZnO, where it was low, and in GaN, InN, BeO, ZnS and ZnSe, where it was high. Other stackings' energies weren't checked. Cells half as long again moved 14 faults' energies by 1.2 mJ/m² (0.5%) on average, and at most by 9 (2.5%). The effect of strain or of carriers hasn't been checked against measurements.", "fault_energy_mJ_per_m2": {"r2SCAN": 70.5, "HSE06": 58.4, "PBEsol": 59.6, "LDA": 63.2}, "agreement": "The methods agree on the sign. They span 12.1, or 19% of their mean size.", "band_edges": {"about": "These are one-electron levels of the repeated cell, with no exciton. Each shift is from the perfect crystal's edge, aligned by the atoms' potentials midway between faults, and a narrowing over the gap means that the bands overlap. r²SCAN looked for the edges at the crystal's valleys and along lines of the plane's zone, and the other functionals took its best k-points, which are in the cell's first two reciprocal vectors. A share is a level's within 4 Å of a fault's middle, where 18% of the atoms lie. A level that the fault binds weakly or repels depends on the faults' spacing, and on the field that their steps of potential leave between them. A shift away from the gap comes from the repetition, and a lone fault has none. Against 12 measured falls of an exciton's energy at stacking faults, HSE06's narrowing had a median error of 23% (0.03 eV). It was within 15% for six of seven faults in 4H-SiC and 78% too large for the (4,1) fault, and 31 to 52% too small in GaN, ZnO and GaAs. Other boundaries' levels weren't checked. Cells half as long again moved five narrowings by 0.02 eV (14%) on average, and more than doubled 3C-SiC's, which is polar.", "HSE06": {"perfect_gap_eV": 1.977, "narrowing_eV": 0.002, "last_filled_level": {"shift_eV": -0.01, "share_near_a_fault": 0.16, "k_in_the_plane": [0.0, 0.0]}, "first_empty_level": {"shift_eV": -0.012, "share_near_a_fault": 0.85, "k_in_the_plane": [0.0, 0.0]}}, "r2SCAN": {"perfect_gap_eV": 1.576, "narrowing_eV": 0.061, "last_filled_level": {"shift_eV": -0.01, "share_near_a_fault": 0.16, "k_in_the_plane": [0.0, 0.0]}, "first_empty_level": {"shift_eV": -0.071, "share_near_a_fault": 0.85, "k_in_the_plane": [0.0, 0.0]}}, "TASK": {"perfect_gap_eV": 2.081, "narrowing_eV": 0.018, "last_filled_level": {"shift_eV": -0.01, "share_near_a_fault": 0.16, "k_in_the_plane": [0.0, 0.0]}, "first_empty_level": {"shift_eV": -0.028, "share_near_a_fault": 0.87, "k_in_the_plane": [0.0, 0.0]}}, "agreement_on_the_narrowing": "A method is within 0.01 of zero, so the sign is unsure. They span 0.059, or 219% of their mean size."}, "rise_in_an_electron's_potential_energy_across_the_fault_towards_the_cation_face_eV": {"r2SCAN": -0.013, "HSE06": -0.003, "PBEsol": -0.015, "LDA": -0.023}, "at_the_fault_r2SCAN": {"energy_for_each_cell_of_the_plane_meV": 56.6, "area_of_that_cell_ang2": 12.87, "on_the_coarser_mesh_mJ_per_m2": 70.8, "expansion_along_the_normal_ang": 0.047, "layers_by_cubic_or_hexagonal_stacking": "cccccccchhccccccc", "nearest_inequivalent_atoms": [{"element": "P", "height_ang": -3.45, "stacking": "cubic", "neighbours_ang": "1 Ga at 2.317, 3 Ga at 2.347", "bader_charge_e": -0.93}, {"element": "Ga", "height_ang": -2.7, "stacking": "hexagonal", "neighbours_ang": "1 P at 2.330, 3 P at 2.347", "bader_charge_e": 0.93}, {"element": "P", "height_ang": -0.37, "stacking": "hexagonal", "neighbours_ang": "1 Ga at 2.330, 3 Ga at 2.348", "bader_charge_e": -0.93}, {"element": "Ga", "height_ang": 0.37, "stacking": "hexagonal", "neighbours_ang": "1 P at 2.330, 3 P at 2.348", "bader_charge_e": 0.93}, {"element": "P", "height_ang": 2.7, "stacking": "hexagonal", "neighbours_ang": "1 Ga at 2.330, 3 Ga at 2.345", "bader_charge_e": -0.93}, {"element": "Ga", "height_ang": 3.44, "stacking": "cubic", "neighbours_ang": "1 P at 2.317, 3 P at 2.345", "bader_charge_e": 0.93}]}, "perfect_crystal_r2SCAN": {"space_group": "F-43m (216)", "unstrained_cell_to_which_the_indices_refer": {"a_ang": 5.452, "b_ang": 5.452, "c_ang": 5.452, "alpha": 90.0, "beta": 90.0, "gamma": 90.0}, "bulk_modulus_at_fixed_shape_and_sites_GPa": 88, "unstrained_gap_eV": 1.85, "stress_xx_yy_zz_GPa_tension_positive": [-1.4, -1.4, -5.9], "atoms": [{"element": "P", "neighbours_ang": "1 Ga at 2.319, 3 Ga at 2.344", "bader_charge_e": -0.92}, {"element": "Ga", "neighbours_ang": "1 P at 2.319, 3 P at 2.344", "bader_charge_e": 0.92}]}, "structure_r2SCAN": {"space_group": "P3m1 (156)", "cell_ang": [[3.855, 0.0, 0.0], [1.928, 3.339, 0.0], [0.0, 0.0, 51.953]], "atoms_ang": ["Ga 0.000 0.000 -0.023", "P 0.000 0.000 2.296", "Ga 3.855 2.226 3.031", "P 3.855 2.226 5.349", "Ga 1.928 1.113 6.084", "P 1.928 1.113 8.403", "Ga 0.000 0.000 9.137", "P 0.000 0.000 11.456", "Ga 3.855 2.226 12.191", "P 3.855 2.226 14.509", "Ga 1.928 1.113 15.244", "P 1.928 1.113 17.563", "Ga 0.000 0.000 18.297", "P 0.000 0.000 20.616", "Ga 3.855 2.226 21.350", "P 3.855 2.226 23.668", "Ga 1.928 1.113 24.411", "P 1.928 1.113 26.741", "Ga 3.855 2.226 27.489", "P 3.855 2.226 29.820", "Ga 1.928 1.113 30.559", "P 1.928 1.113 32.876", "Ga 0.000 0.000 33.611", "P 0.000 0.000 35.929", "Ga 3.855 2.226 36.664", "P 3.855 2.226 38.982", "Ga 1.928 1.113 39.717", "P 1.928 1.113 42.036", "Ga 0.000 0.000 42.771", "P 0.000 0.000 45.089", "Ga 3.855 2.226 45.824", "P 3.855 2.226 48.142", "Ga 1.928 1.113 48.877", "P 1.928 1.113 51.196"]}, "run_times": ["r²SCAN relaxation of the perfect crystal, in the DFT code (2 atoms): 7 s on 8 vCPUs (AMD EPYC).", "r²SCAN relaxation of a fault, with single points of it and of the perfect crystal, in the DFT code (34 atoms): 176 s on 16 vCPUs (Intel Xeon).", "HSE06 single points on r²SCAN's structures, in the DFT code (34 atoms): 695 s on 16 vCPUs (Intel Xeon Platinum 8488C).", "PBEsol search for the perfect crystal's volume, in the DFT code (2 atoms): 5 s on 8 vCPUs (AMD EPYC).", "PBEsol single points on r²SCAN's structures, in the DFT code (34 atoms): 53 s on 16 vCPUs (AMD EPYC).", "LDA search for the perfect crystal's volume, in the DFT code (2 atoms): 5 s on 8 vCPUs (AMD EPYC).", "LDA single points on r²SCAN's structures, in the DFT code (34 atoms): 92 s on 16 vCPUs (Intel Xeon).", "TASK single points on r²SCAN's structures, in the DFT code (34 atoms): 208 s on 16 vCPUs (Intel Xeon 6975P-C)."]}